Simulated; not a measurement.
{"series": "Ions by the loss of H from HfH2Fₙ, in the gas", "what_changes": "the number of F ligands, n", "about": "These values are gathered from the members' own records, and the series may have further members that aren't given here. A pair of members is compared in the methods that have both. The methods disagree on it if two put it in opposite orders, each by more than any stated margin, and it's otherwise too close to tell if one is within that margin. Signs are counted likewise. A percentage is null where the mean size is within the margin. Agreement between methods doesn't show that they're right.", "quantities": [{"quantity": "the threshold at 0 K of dissociative attachment, with the electron on what is lost, in eV", "methods_and_checks": ["A threshold is the least energy that an electron has to bring for the parts at rest, with no barrier or resonance calculated, and a negative one means that the step gives out energy. Single points in PySCF, in a triple-zeta basis with diffuse functions (quadruple zeta for CCSD(T)), on ωB97X-D3(BJ) structures, with a shared spin–orbit shift and, unless the value is vertical, zero-point energy. A member may never have been made. Each ion has the lowest form that any start reached. Other isomers weren't searched for, and may lie lower. Thresholds of attachment aren't checked against measurements."], "members": [{"member": "e⁻ + HfH2 → HfH + H⁻", "note": "In ωB97M-V, HfH2 is a mixture of spins (⟨S²⟩ is 0.32, against 0.00 for a pure singlet), and no energy is corrected for that.", "ωB97M-V": 2.13, "PBE0-D3(BJ)": 2.33, "r²SCAN-D4": 2.3, "B2GP-PLYP-D3(BJ)": 2.31, "CCSD(T)": 2.11}, {"member": "e⁻ + HfH2F → HfHF + H⁻", "note": "HfH2F keeps 1 imaginary mode, of up to 115i cm⁻¹, which pushing the atoms that way didn't remove. In ωB97M-V, HfHF is a mixture of spins (⟨S²⟩ is 0.15, against 0.00 for a pure singlet), and no energy is corrected for that.", "ωB97M-V": 2.4, "PBE0-D3(BJ)": 2.58, "r²SCAN-D4": 2.57, "B2GP-PLYP-D3(BJ)": 2.69, "CCSD(T)": 2.4}, {"member": "e⁻ + HfH2F2 → HfHF2 + H⁻", "ωB97M-V": 2.7, "PBE0-D3(BJ)": 2.71, "r²SCAN-D4": 2.64, "B2GP-PLYP-D3(BJ)": 2.85, "CCSD(T)": 2.71}], "agreement": {"margin": 0.05, "all methods": {"on_each_member's_sign": {"agree": 3, "disagree": 0}, "on_each_pair's_order": {"agree": 3, "disagree": 0}}, "PBE0-D3(BJ) against ωB97M-V": {"on_each_member's_sign": {"agree": 3, "disagree": 0}, "on_each_pair's_order": {"agree": 3, "disagree": 0}, "mean_difference": 0.13, "mean_absolute_difference_as_percent_of_the_mean_size": 5.4, "mean_absolute_difference_in_changes_between_members_as_percent_of_their_mean_size": 33.3}, "r²SCAN-D4 against ωB97M-V": {"on_each_member's_sign": {"agree": 3, "disagree": 0}, "on_each_pair's_order": {"agree": 3, "disagree": 0}, "mean_difference": 0.0933, "mean_absolute_difference_as_percent_of_the_mean_size": 5.5, "mean_absolute_difference_in_changes_between_members_as_percent_of_their_mean_size": 40.4}, "B2GP-PLYP-D3(BJ) against ωB97M-V": {"on_each_member's_sign": {"agree": 3, "disagree": 0}, "on_each_pair's_order": {"agree": 3, "disagree": 0}, "mean_difference": 0.207, "mean_absolute_difference_as_percent_of_the_mean_size": 8.6, "mean_absolute_difference_in_changes_between_members_as_percent_of_their_mean_size": 24.6}, "CCSD(T) against ωB97M-V": {"on_each_member's_sign": {"agree": 3, "disagree": 0}, "on_each_pair's_order": {"agree": 3, "disagree": 0}, "mean_difference": -0.00333, "mean_absolute_difference_as_percent_of_the_mean_size": 0.4, "mean_absolute_difference_in_changes_between_members_as_percent_of_their_mean_size": 5.3}}}, {"quantity": "the threshold at 0 K of dissociative ionisation, in eV", "methods_and_checks": ["A threshold is the least energy that an electron has to bring for the parts at rest, with no barrier or resonance calculated, and a negative one means that the step gives out energy. Single points in PySCF, in a triple-zeta basis with diffuse functions (quadruple zeta for CCSD(T)), on ωB97X-D3(BJ) structures, with a shared spin–orbit shift and, unless the value is vertical, zero-point energy. A member may never have been made. Each ion has the lowest form that any start reached. Other isomers weren't searched for, and may lie lower. The check that follows covers only the members that are marked as within it. On 16 measured thresholds of dissociative ionisation (of halomethanes, three hydrides and three carbonyls), ωB97M-V is off by a mean of 0.25 eV (2.1%), which passes the limit of 3% that was set beforehand, as do its trends."], "members": [{"member": "e⁻ + HfH2 → HfH⁺ + H + 2 e⁻", "note": "In ωB97M-V, HfH2 is a mixture of spins (⟨S²⟩ is 0.32, against 0.00 for a pure singlet), and no energy is corrected for that. In ωB97M-V, HfH⁺ is a mixture of spins (⟨S²⟩ is 0.50, against 0.00 for a pure singlet), and no energy is corrected for that.", "ωB97M-V": 9.66, "PBE0-D3(BJ)": 9.66, "r²SCAN-D4": 9.76, "B2GP-PLYP-D3(BJ)": 9.56, "CCSD(T)": 9.69}, {"member": "e⁻ + HfH2F → HfHF⁺ + H + 2 e⁻", "note": "HfH2F keeps 1 imaginary mode, of up to 115i cm⁻¹, which pushing the atoms that way didn't remove.", "ωB97M-V": 10.38, "PBE0-D3(BJ)": 10.28, "r²SCAN-D4": 10.36, "B2GP-PLYP-D3(BJ)": 10.29, "CCSD(T)": 10.37}, {"member": "e⁻ + HfH2F2 → HfHF2⁺ + H + 2 e⁻", "ωB97M-V": 11.12, "PBE0-D3(BJ)": 10.99, "r²SCAN-D4": 11.04, "B2GP-PLYP-D3(BJ)": 11.05, "CCSD(T)": 11.11}], "agreement": {"margin": 0.05, "all methods": {"on_each_member's_sign": {"agree": 3, "disagree": 0}, "on_each_pair's_order": {"agree": 3, "disagree": 0}}, "PBE0-D3(BJ) against ωB97M-V": {"on_each_member's_sign": {"agree": 3, "disagree": 0}, "on_each_pair's_order": {"agree": 3, "disagree": 0}, "mean_difference": -0.0767, "mean_absolute_difference_as_percent_of_the_mean_size": 0.7, "mean_absolute_difference_in_changes_between_members_as_percent_of_their_mean_size": 8.9}, "r²SCAN-D4 against ωB97M-V": {"on_each_member's_sign": {"agree": 3, "disagree": 0}, "on_each_pair's_order": {"agree": 3, "disagree": 0}, "mean_difference": 0.0, "mean_absolute_difference_as_percent_of_the_mean_size": 0.6, "mean_absolute_difference_in_changes_between_members_as_percent_of_their_mean_size": 12.3}, "B2GP-PLYP-D3(BJ) against ωB97M-V": {"on_each_member's_sign": {"agree": 3, "disagree": 0}, "on_each_pair's_order": {"agree": 3, "disagree": 0}, "mean_difference": -0.0867, "mean_absolute_difference_as_percent_of_the_mean_size": 0.8, "mean_absolute_difference_in_changes_between_members_as_percent_of_their_mean_size": 2.1}, "CCSD(T) against ωB97M-V": {"on_each_member's_sign": {"agree": 3, "disagree": 0}, "on_each_pair's_order": {"agree": 3, "disagree": 0}, "mean_difference": 0.00333, "mean_absolute_difference_as_percent_of_the_mean_size": 0.2, "mean_absolute_difference_in_changes_between_members_as_percent_of_their_mean_size": 2.7}}}, {"quantity": "the threshold at 0 K of dissociative attachment, with the electron on what remains, in eV", "methods_and_checks": ["A threshold is the least energy that an electron has to bring for the parts at rest, with no barrier or resonance calculated, and a negative one means that the step gives out energy. Single points in PySCF, in a triple-zeta basis with diffuse functions (quadruple zeta for CCSD(T)), on ωB97X-D3(BJ) structures, with a shared spin–orbit shift and, unless the value is vertical, zero-point energy. A member may never have been made. Each ion has the lowest form that any start reached. Other isomers weren't searched for, and may lie lower. Thresholds of attachment aren't checked against measurements."], "members": [{"member": "e⁻ + HfH2 → HfH⁻ + H", "note": "In ωB97M-V, HfH2 is a mixture of spins (⟨S²⟩ is 0.32, against 0.00 for a pure singlet), and no energy is corrected for that.", "ωB97M-V": 2.67, "PBE0-D3(BJ)": 2.46, "r²SCAN-D4": 2.47, "B2GP-PLYP-D3(BJ)": 2.58, "CCSD(T)": 2.53}, {"member": "e⁻ + HfH2F → HfHF⁻ + H", "note": "HfH2F keeps 1 imaginary mode, of up to 115i cm⁻¹, which pushing the atoms that way didn't remove.", "ωB97M-V": 2.5, "PBE0-D3(BJ)": 2.45, "r²SCAN-D4": 2.55, "B2GP-PLYP-D3(BJ)": 2.51, "CCSD(T)": 2.39}, {"member": "e⁻ + HfH2F2 → HfHF2⁻ + H", "ωB97M-V": 2.6, "PBE0-D3(BJ)": 2.5, "r²SCAN-D4": 2.59, "B2GP-PLYP-D3(BJ)": 2.48, "CCSD(T)": 2.43}], "agreement": {"margin": 0.05, "all methods": {"on_each_member's_sign": {"agree": 3, "disagree": 0}, "on_each_pair's_order": {"agree": 0, "disagree": 2, "too_close_to_tell": 1}}, "PBE0-D3(BJ) against ωB97M-V": {"on_each_member's_sign": {"agree": 3, "disagree": 0}, "on_each_pair's_order": {"agree": 0, "disagree": 0, "too_close_to_tell": 3}, "mean_difference": -0.12, "mean_absolute_difference_as_percent_of_the_mean_size": 4.6, "mean_absolute_difference_in_changes_between_members_as_percent_of_their_mean_size": 94.1}, "r²SCAN-D4 against ωB97M-V": {"on_each_member's_sign": {"agree": 3, "disagree": 0}, "on_each_pair's_order": {"agree": 0, "disagree": 2, "too_close_to_tell": 1}, "mean_difference": -0.0533, "mean_absolute_difference_as_percent_of_the_mean_size": 3.3, "mean_absolute_difference_in_changes_between_members_as_percent_of_their_mean_size": 147.1}, "B2GP-PLYP-D3(BJ) against ωB97M-V": {"on_each_member's_sign": {"agree": 3, "disagree": 0}, "on_each_pair's_order": {"agree": 2, "disagree": 0, "too_close_to_tell": 1}, "mean_difference": -0.0667, "mean_absolute_difference_as_percent_of_the_mean_size": 2.8, "mean_absolute_difference_in_changes_between_members_as_percent_of_their_mean_size": 76.5}, "CCSD(T) against ωB97M-V": {"on_each_member's_sign": {"agree": 3, "disagree": 0}, "on_each_pair's_order": {"agree": 2, "disagree": 0, "too_close_to_tell": 1}, "mean_difference": -0.14, "mean_absolute_difference_as_percent_of_the_mean_size": 5.4, "mean_absolute_difference_in_changes_between_members_as_percent_of_their_mean_size": 35.3}}}]}